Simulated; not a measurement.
{"formula": "Ca2Cu3Si", "space_group": "Cm", "property": "Bader charges", "method": {"name": "r²SCAN, with Bader's analysis of the density", "program": "our DFT code", "known_error": "In our tests on over 100 crystals, our DFT code's and VASP's mean charges of an element differed by 0.01 e in the median, and by about 0.3 e at most, in perchlorates, where our DFT code's match a calculation with all the electrons."}, "notes": ["Sites are numbered by element in the order of the structure's list, and are given only where an element's atoms differ by 0.05 e or more.", "A Bader charge is not an oxidation state: in a salt it's usually smaller, and in an alloy it also counts how the atoms share the space.", "Our own script averages the atoms' charges, and gives any maximum of the density on a bond between two like atoms of a non-metal or metalloid to those atoms.", "Electrons between the atoms, as in an electride, count as an atom's unless the density has a maximum there."], "caution": "The crystal's structure or ground state is in some doubt; see the notes after the results.", "structure": {"cell": {"a": 10.005, "b": 4.292, "c": 7.105, "beta": 134.02}, "sites": [["Ca", "2a", 0, 0, 0], ["Ca", "2a", 0.1121, 0, 0.6218], ["Cu", "2a", 0.3779, 0, 0.5606], ["Cu", "2a", 0.406, 0, 0.2132], ["Cu", "2a", 0.7227, 0, 0.0617], ["Si", "2a", 0.7252, 0, 0.4127]], "relaxed_in": "r²SCAN", "starting_structure": "a calculated one from the Alexandria database"}, "values": {"mean_charges_e": {"Ca": 1.35, "Cu": -0.63, "Si": -0.82}, "charges_of_unlike_sites_e": {"Cu1": -0.59, "Cu2": -0.62, "Cu3": -0.68}, "mean_basin_volumes_Å3": {"Ca": 13.6, "Cu": 19.9, "Si": 22.8}}, "ground_state": {"method": "r²SCAN", "program": "our DFT code", "energy_above_hull_meV_per_atom": 48, "magnetic_order": "none"}, "notes_on_the_results": {"notes": ["The remaining notes are on the crystal's structure and ground state.", "Another structure of this formula, one built by analogy with a form of Mg₂Cu₃Si, in space group P6_3/mmc, lies 7 meV per atom below the crystal."]}, "run_times": {"this_property": ["Our DFT code, r²SCAN single point with Bader charges (6 atoms, 864 k-points): 70 s on 4 vCPUs (AMD EPYC)."]}}